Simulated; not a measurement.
{"formula": "CaCu6Al6", "space_group": "Immm", "property": "orbital make-up of the electronic states", "method": {"name": "r²SCAN, with Löwdin's projections of the states", "program": "our DFT code", "known_error": "In our tests on 61 crystals, our DFT code and VASP agreed within 0.05 eV on a centre and 1 point on a share nine times in ten, but another choice of orbitals often changes a share by 10 to 60% of itself, and typically moves a centre by 0.1 eV, or by 0.3 for an early metal's d and 0.7 for a metal's p."}, "notes": ["Our DFT code projects the states on free atoms' orbitals, made orthogonal by Löwdin's method, and our own script averages over energy, so counts and shares are approximate.", "A shell's centre is the mean energy of the middle 80% of its filled states, over all its element's atoms, and its marks are the means around their 10% and 90% points. Its count includes its share of the bonds, so a formally empty shell has one too.", "Energies are from the Fermi level, and states are counted down to −12 eV, or −17 for Al 3p. A shell may have gaps between its marks, so its centre is a mean and needn't be a level. Weight in a distant band can pull a mark far out, and the centre too.", "Densities of states are of both spins, and are converged to about 5%, except beside narrow peaks and in dips. Those at the Fermi level are averaged over about 0.1 eV, so beside a steep edge they take in its tail.", "The rest of the states lies in shells that aren't named, such as most elements' outer s, or in no orbital, as between the atoms. Most metals' empty p shells aren't projected on, so their neighbours' counts and shares take in part of that weight.", "The empty d shell of Ca is projected on for the shares, and not for the counts.", "The d shell of Ca is wide enough to take in part of the neighbours' states, so its weight at the Fermi level can be too high."], "structure": {"cell": {"a": 5.004, "b": 8.57, "c": 8.699}, "sites": [["Ca", "2a", 0, 0, 0], ["Cu", "4h", 0, 0.2675, 0.5], ["Cu", "8k", 0.25, 0.25, 0.25], ["Al", "4g", 0, 0.3472, 0], ["Al", "4i", 0, 0, 0.3498], ["Al", "4j", 0.5, 0, 0.204]], "relaxed_in": "r²SCAN", "starting_structure": "a calculated one from the Alexandria database"}, "values": {"filled_shells": {"Cu 3d": {"electrons_per_atom": 9.7, "centre_eV": -3.68, "lower_mark_eV": -4.9, "upper_mark_eV": -2.5}, "Al 3p": {"electrons_per_atom": 2.5, "centre_eV": -3.67, "lower_mark_eV": -7.9, "upper_mark_eV": -0.7}}, "states_at_the_fermi_level_per_eV_per_atom": 0.28, "mean_states_per_eV_per_atom_in_ranges_from_the_fermi_level": {"−1.5 to 0 eV": 0.37, "−0.3 to 0 eV": 0.3, "0 to 0.3 eV": 0.26, "0 to 1.5 eV": 0.23}, "shares_at_the_fermi_level_percent": {"Al 3p": 47, "Cu 3d": 16, "Ca 3d": 13, "the rest": 24}, "states_at_the_fermi_level_per_eV_per_atom_of_its_element": {"Ca 3d": 0.48, "Cu 3d": 0.097, "Al 3p": 0.28}}, "ground_state": {"method": "r²SCAN", "program": "our DFT code", "energy_above_hull_meV_per_atom": 12, "magnetic_order": "none"}, "notes_on_the_results": {"notes": ["Within 1.5 eV of the Fermi level the density of states, per eV and atom and averaged over about 0.1 eV, is highest (0.45) at −1.05 eV. Within 1.5 eV of the Fermi level it is lowest (0.20) at +1.05 eV."]}, "run_times": {"this_property": ["Our DFT code, r²SCAN single point with density of states, 2 runs (13 atoms, 8×8×8 k-mesh, 15×15×15 k-mesh for the density of states): 45 to 47 s each on 16 vCPUs (AMD EPYC).", "Of these, the runs added for the analysis of the shells (methods run: r²SCAN) used 13 vCPU-minutes.", "Of these, the runs added for the analysis of the Fermi level (methods run: r²SCAN) used 12 vCPU-minutes.", "A calculation may also rest on runs that weren't added for it."]}}